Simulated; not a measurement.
{"formula": "Hf3Fe2Zn3", "space_group": "P-62m", "property": "a calculation that gave no result", "of": {"calculation": "magnetocrystalline anisotropy", "settings": {"functional": "r2SCAN", "self-consistent": false}}, "method": {"name": "magnetocrystalline anisotropy, for the crystal as relaxed in r²SCAN", "program": "dft"}, "notes": ["The remaining notes are on the crystal's structure and ground state.", "r²SCAN puts the magnetic metals Cr, Fe and Co too low in energy beside many of their compounds, so one that has been made can seem unstable, most of all where that element is among its competing phases.", "r²SCAN can give a metal moments that are too large, or that the real one lacks, and can choose the wrong order."], "structure": {"cell": {"a": 6.616, "c": 3.49}, "sites": [["Hf", "3f", 0.4094, 0, 0], ["Fe", "2d", "1/3", "2/3", 0.5], ["Zn", "3g", 0.7672, 0, 0.5]], "relaxed_in": "r²SCAN", "starting_structure": "a calculated one from the Alexandria database"}, "ground_state": {"method": "r²SCAN", "program": "dft", "energy_above_hull_meV_per_atom": 142, "magnetic_order": "ferromagnetic"}, "notes_on_the_results": {"notes": ["The anisotropy is not settled, since the finest k-mesh gives K = −0.67 MJ/m³, but only to within about 0.49. Spin–orbit coupling is added to the collinear state by second variation. In r²SCAN the spin moments within atomic spheres are Hf −0.17, Fe 2.06 μB. The net spin moment gives μ₀M = 0.29 T. The finest k-mesh has 10,692 points, with 82 empty bands and a smearing of 0.1 eV."]}, "run_times": {"this_calculation": ["r²SCAN single point with force-theorem magnetic anisotropy (8 atoms, 396 k-points, spin-polarised): 1.8 min on 4 vCPUs (AMD EPYC).", "r²SCAN single point with force-theorem magnetic anisotropy, 2 runs (8 atoms, 396 k-points, spin-polarised): 1.7 min (3,168-point k-mesh for the non-self-consistent bands) and 3.7 min (10,692-point k-mesh for the non-self-consistent bands) on 16 vCPUs (AMD EPYC).", "pymatgen, Ewald sums of magnetic dipoles: 1 s on 4 vCPUs (AMD EPYC).", "Together these used 95 vCPU-minutes."]}}